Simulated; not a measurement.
{"molecule": "CF3CHF", "what": "The cross section and rate for the ionisation of 1,2,2,2-tetrafluoroethyl radical by electrons, with its polarisability, in the gas", "formula": "C2HF4", "smiles": "F[CH]C(F)(F)F", "about": "Each species is calculated as one molecule in vacuum, in its lowest form found. Molecules are chosen to fill series, and some have never been made.", "series": ["The ions of fluoroethyl radicals, in the gas"], "method": {"structure": "The lowest form found of the neutral, a doublet, from starts that the learned potential OrbMol-v2 proposed. It was relaxed in ωB97X-D3(BJ), in PySCF.", "cross_section": "The binary-encounter-Bethe (BEB) model of Kim and Rudd (Phys. Rev. A 50, 3954), a formula with no fitted constant, on the binding and kinetic energies of Hartree–Fock orbitals from PySCF 2.15.1. Those are in def2-TZVP. The level with the largest share (100%) of the orbital that ωB97X-D3(BJ)'s ion lacks is moved to ωB97M-V's vertical ionisation energy, as is any that lies above that, and the others keep Hartree–Fock's energies, which are often too deep. The rates depend strongly on those levels, so they're rougher than the peak. It's the total over all the ions that a collision gives, but leaves out excitation followed by autoionisation. Orbitals of like energies are listed together.", "on_G₀W₀'s_levels": "The same sum, on ωB97X-D3(BJ)'s orbitals in that basis, with their binding energies from PySCF's G₀W₀ (density-fitted, by analytic continuation), and with no level moved. Each estimates a band of the photoelectron spectrum, without spin–orbit coupling, though beyond about 20 eV a real band often breaks up into satellites. Levels that DFT puts deeper than 40 eV only keep DFT's energies, and are marked so. A level's make-up is Löwdin's, in the free atoms' orbitals. Each spin has levels of its own, which only roughly stand for the ion's multiplets.", "dipole_and_polarisability": "ωB97M-V without its VV10 term, in PySCF, with all electrons in x2c-TZVPPall and diffuse functions. The polarisability is the electronic part alone, from the dipole in small static fields."}, "checks_against_measurements": ["On 13 measured peak cross sections of main-group molecules (etchants, CO2 and halides of Si, Ga, Ge and Sn), BEB on Hartree–Fock's levels is off by a mean of 1.54 Å² (20.6%), and it misses the limits that were set beforehand (20% in values, 50% in their differences, and 85% of those with the right sign). Its mean signed error is -9.8%, and its largest is 3.71 Å². Its differences between related molecules are 38% off, and 10 of the 11 that are clearly not zero have the right sign. On those 13, BEB on G₀W₀'s levels is off by 22.7%, and misses the limits too. On 7 more (alcohols, oxides of nitrogen and C2H2), which are too few to judge, the two are off by 12.5% and 20.6%, or 16.1% and 19.5% with a rough value for SiMe4.", "The rates, and the cross sections away from the peak, aren't checked.", "On 240 measured photoelectron bands up to 20 eV, of 50 small closed-shell molecules with no metal (matched in order), G₀W₀ is off by a mean of 0.24 eV (1.6%) and at most 1.0 eV, which passes the limit of 3% that was set beforehand. On 58 measured first bands of closed shells, many with heavy atoms, G₀W₀ is off by a mean of 0.15 eV (1.3%) and at most 0.5 eV, which passes the limit of 3% that was set beforehand. Radicals' aren't checked.", "On 16 measured polarisabilities (of hydrides, halides, three metallocenes and OsO4), ωB97M-V is off by a mean of 0.31 Å³ (3.6%), which passes the limit of 6% that was set beforehand, as do its trends. It had no case like this one, so this counts as unchecked."], "vertical_ionisation_energy_eV": {"ωB97M-V": 10.24, "PBE0-D3(BJ)": 10.44, "r²SCAN-D4": 10.37, "B2GP-PLYP-D3(BJ)": 10.37, "CCSD(T)": 10.33}, "Hartree–Fock_orbitals_[binding_eV,kinetic_eV,electrons]": [[12.0, 53.3, 1, "moved to the ionisation energy"], [15.9, 69.5, 2], [18.1, 93.2, 3], [18.4, 89.7, 3], [18.7, 81.5, 2], [18.9, 79.6, 1], [19.6, 84.9, 4], [20.7, 71.9, 3], [22.7, 71.6, 5], [22.9, 70.9, 1], [24.9, 70.6, 1], [25.5, 74.6, 1], [28.5, 65.1, 1], [29.6, 60.1, 1], [44.9, 104.3, 5], [45.6, 100.6, 1], [47.4, 91.0, 2], [311.4, 436.2, 4], [717.0, 1013.4, 8]], "BEB_cross_section_Å²": {"12 eV": 0.0799, "15 eV": 0.214, "20 eV": 0.632, "30 eV": 2.55, "50 eV": 5.07, "70 eV": 6.23, "100 eV": 6.84, "200 eV": 6.42, "500 eV": 4.31, "1000 eV": 2.76}, "its_peak": {"eV": 120, "Å²": 6.91}, "BEB_rate_coefficient_for_Maxwellian_electrons_m³_per_s": {"kT = 2 eV": {"value": 4e-17, "with_the_methods'_highest_and_lowest_ionisation_energies": [3.5e-17, 4e-17]}, "kT = 3 eV": {"value": 3.7e-16, "with_the_methods'_highest_and_lowest_ionisation_energies": [3.4e-16, 3.7e-16]}, "kT = 5 eV": {"value": 3.2e-15, "with_the_methods'_highest_and_lowest_ionisation_energies": [3.1e-15, 3.2e-15]}, "kT = 10 eV": {"value": 2.5e-14, "with_the_methods'_highest_and_lowest_ionisation_energies": [2.5e-14, 2.5e-14]}}, "on_G₀W₀'s_levels": {"G₀W₀_levels_[binding_eV,kinetic_eV,electrons,make-up]": [[10.4, 56.3, 1, "71% C 2p, 24% F 2p"], [14.4, 76.6, 2, "65% F 2p, 22% C 2p"], [15.6, 96.4, 2, "100% F 2p"], [16.1, 92.5, 4, "99% F 2p"], [16.8, 84.0, 3, "89% F 2p"], [17.3, 84.1, 4, "97% F 2p"], [18.2, 76.5, 1, "83% F 2p"], [19.0, 63.9, 2, "56% F 2p, 25% C 2p"], [20.6, 71.0, 4, "66% F 2p, 24% C 2p"], [20.9, 72.8, 2, "68% F 2p"], [22.9, 76.3, 2, "56% F 2p"], [25.5, 65.0, 1, "34% C 2s, 24% F 2p"], [26.1, 62.4, 1, "38% C 2s, 22% C 2p"], [38.5, 105.5, 4, "82% F 2s"], [39.6, 100.5, 2, "77% F 2s"], [41.4, 89.1, 2, "68% F 2s, 21% C 2s"], [284.9, 435.7, 4, "99% C 1s", "DFT's"], [675.1, 1012.8, 8, "100% F 1s", "DFT's"]], "BEB_cross_section_Å²": {"12 eV": 0.0661, "15 eV": 0.209, "20 eV": 1.05, "30 eV": 3.46, "50 eV": 6.28, "70 eV": 7.51, "100 eV": 8.09, "200 eV": 7.44, "500 eV": 4.93, "1000 eV": 3.14}, "its_peak": {"eV": 113, "Å²": 8.13}, "BEB_rate_coefficient_for_Maxwellian_electrons_m³_per_s": {"kT = 2 eV": 4.2e-17, "kT = 3 eV": 4.6e-16, "kT = 5 eV": 4.4e-15, "kT = 10 eV": 3.3e-14}, "agreement": "Its first level, at 10.42 eV, is 2% above ωB97M-V's vertical ionisation energy. Its peak is 18% above that on Hartree–Fock's levels, and its rate at kT = 3 eV is 27% above theirs."}, "in_ωB97M-V": {"dipole_moment_D": 1.78, "mean_polarisability_Å³": 4.48}, "atoms_in_ωB97X-D3(BJ)_Å": "F 0.000 0.000 0.000; C -0.785 -0.805 -0.702; C -2.234 -0.755 -0.349; F -2.466 -1.146 0.922; F -2.738 0.482 -0.473; F -2.914 -1.578 -1.161; H -0.323 -1.688 -1.124", "run_times": ["ωB97X-D3(BJ) relaxations of a neutral species, with its vibrations, and its single points in four functionals and with spin–orbit coupling, and its ions at that structure, its Hartree–Fock orbitals and its dipole in small fields, in PySCF (7 atoms): 452 s on 4 vCPUs (AMD EPYC).", "ωB97X-D3(BJ) single points of a neutral and its cation, with the neutral's Hartree–Fock orbitals and G0W0 levels, in PySCF (7 atoms): 35 s on 4 vCPUs (AMD EPYC)."]}